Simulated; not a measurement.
{"material": "amorphous Sr₀.₇Ta₀.₃O₁.₄₅ on 4H-SiC", "family": "amorphous insulators on GaN and silicon carbide", "design": {"channel": "4H-SiC", "host": "Sr", "guest": "Ta", "share": 0.3, "nitrogen": 0}, "what": "one periodic stack of amorphous Sr₀.₇Ta₀.₃O₁.₄₅ and 4H-SiC(0001), with two interfaces", "formula": "Sr28Ta12C120H24O70Si120", "method": "Quenched from the melt with the learned potential PET-MAD, and partly relaxed in r²SCAN with the channel's inner planes held. The barriers use this stack's line-up, HSE06 edges for the channel, and dielectric-dependent PBE0 edges for the vibrating glass. The channel is two mirrored halves, whose backs are capped with hydrogen and face each other across a gap.", "check_against_measurements": {"summary": "Barriers for holes were compared with 18 photoemission values from three groups, mostly of simple oxides on GaN. A change of insulator within one group's values was 0.63 eV off, against 1.03 eV for predicting no change, but among the metal oxides alone it was hardly better than predicting no change. Barriers for electrons failed the same check (1.6 eV off, no better than no change), and oxynitrides, the interface's own dipole and the other properties are unchecked.", "properties": {"barrier for holes": {"bar": "missed, with an error in a change of 0.63 eV, where 0.5 was allowed and predicting no change gives 1.03", "least_change_taken_as_resolved": "0.65 eV"}}, "failed": {"barrier for electrons": "an error in a change of 1.63 eV, against a bar of 0.50 and 1.60 for predicting no change"}}, "known_limit": "Against 12 measured cases on GaN and SiC, ten of this method's conduction edges were within about 0.8 eV, as often high as low. MgO's was about 3 eV too low, and that of an oxide of Al and Ti 1.5 eV too high. So a change in the barrier for electrons between insulators was no better than predicting none.", "caveats": ["By our own rule, a cell is partly crystallised if its cations' strongest Bragg peak is over half a perfect crystal's. Glassy ones have 0.15 to 0.4 of it, and some lie between.", "The hybrid's gaps of these glasses can miss those of real films by about 2 eV either way. Silica's is 9.9 eV against a measured 8.9 (Afanas'ev and Stesmans, 2000), and MgO's barriers on GaN are 2.3 eV for holes and 0.1 for electrons, against a measured 1.2 and 2.8 (Supardan and colleagues, 2019)."], "quench_ps": 13.8, "partly_crystallised": false, "strongest_bragg_peak_of_the_cations": 0.428, "barriers_ev": {"electrons": 0.115, "holes": 2.242}, "r2scan_gap_at_one_k_point_ev": 1.844, "largest_force_left_ev_angstrom": 0.621, "structure_from_learned_potential": {"lattice_angstrom": [[9.228, 5.328, 0.0], [-9.228, 5.328, 0.0], [0.0, 0.0, 49.322]], "sites_fractional": [["Si", 0.9958, 0.4957, 0.5557], ["Si", 0.1673, 0.8327, 0.5579], ["Si", 0.9979, 0.0032, 0.5572], ["Si", 0.1659, 0.337, 0.5577], ["Si", 0.342, 0.6699, 0.5563], ["Si", 0.33, 0.1682, 0.5592], ["Si", 0.4998, 0.5014, 0.5567], ["Si", 0.6675, 0.8366, 0.5463], ["Si", 0.4961, 0.0056, 0.5559], ["Si", 0.6644, 0.334, 0.5555], ["Si", 0.8333, 0.667, 0.557], ["Si", 0.8231, 0.1618, 0.5566], ["C", 0.1678, 0.6644, 0.5443], ["C", 0.329, 0.0015, 0.5436], ["C", 0.1656, 0.1692, 0.5443], ["C", 0.3348, 0.501, 0.5433], ["C", 0.5013, 0.8391, 0.5419], ["C", 0.4977, 0.3343, 0.5439], ["C", 0.667, 0.6672, 0.543], ["C", 0.8339, 0.0026, 0.5417], ["C", 0.6633, 0.1686, 0.5423], ["C", 0.8323, 0.5018, 0.543], ["C", 0.9987, 0.8336, 0.5444], ["C", 0.9953, 0.3296, 0.5437], ["Si", 0.1666, 0.666, 0.5054], ["Si", 0.332, 0.0009, 0.5054], ["Si", 0.1672, 0.1672, 0.5057], ["Si", 0.3328, 0.4991, 0.5051], ["Si", 0.4991, 0.8345, 0.5035], ["Si", 0.4984, 0.3325, 0.5054], ["Si", 0.6669, 0.6655, 0.5039], ["Si", 0.8348, 0.0018, 0.5036], ["Si", 0.666, 0.1675, 0.5046], ["Si", 0.8336, 0.5005, 0.5047], ["Si", 0.0006, 0.8335, 0.5056], ["Si", 0.9993, 0.3327, 0.5052], ["C", 0.1667, 0.5, 0.4919], ["C", 0.3333, 0.8333, 0.4919], ["C", 0.1667, 1.0, 0.4919], ["C", 0.3333, 0.3333, 0.4919], ["C", 0.5, 0.6667, 0.4919], ["C", 0.5, 0.1667, 0.4919], ["C", 0.6667, 0.5, 0.4919], ["C", 0.8333, 0.8333, 0.4919], ["C", 0.6667, 1.0, 0.4919], ["C", 0.8333, 0.3333, 0.4919], ["C", 0.0, 0.6667, 0.4919], ["C", 0.0, 0.1667, 0.4919], ["Si", 0.1667, 0.5, 0.4535], ["Si", 0.3333, 0.8333, 0.4535], ["Si", 0.1667, 1.0, 0.4535], ["Si", 0.3333, 0.3333, 0.4535], ["Si", 0.5, 0.6667, 0.4535], ["Si", 0.5, 0.1667, 0.4535], ["Si", 0.6667, 0.5, 0.4535], ["Si", 0.8333, 0.8333, 0.4535], ["Si", 0.6667, 1.0, 0.4535], ["Si", 0.8333, 0.3333, 0.4535], ["Si", 0.0, 0.6667, 0.4535], ["Si", 0.0, 0.1667, 0.4535], ["C", 0.1667, 0.6667, 0.4407], ["C", 0.3333, 0.0, 0.4407], ["C", 0.1667, 0.1667, 0.4407], ["C", 0.3333, 0.5, 0.4407], ["C", 0.5, 0.8333, 0.4407], ["C", 0.5, 0.3333, 0.4407], ["C", 0.6667, 0.6667, 0.4407], ["C", 0.8333, 0.0, 0.4407], ["C", 0.6667, 0.1667, 0.4407], ["C", 0.8333, 0.5, 0.4407], ["C", 0.0, 0.8333, 0.4407], ["C", 0.0, 0.3333, 0.4407], ["Si", 0.1667, 0.6667, 0.4025], ["Si", 0.3333, 0.0, 0.4025], ["Si", 0.1667, 0.1667, 0.4025], ["Si", 0.3333, 0.5, 0.4025], ["Si", 0.5, 0.8333, 0.4025], ["Si", 0.5, 0.3333, 0.4025], ["Si", 0.6667, 0.6667, 0.4025], ["Si", 0.8333, 0.0, 0.4025], ["Si", 0.6667, 0.1667, 0.4025], ["Si", 0.8333, 0.5, 0.4025], ["Si", 0.0, 0.8333, 0.4025], ["Si", 0.0, 0.3333, 0.4025], ["C", 1.0, 0.5, 0.3898], ["C", 0.1667, 0.8333, 0.3898], ["C", 0.0, 0.0, 0.3898], ["C", 0.1667, 0.3333, 0.3898], ["C", 0.3333, 0.6667, 0.3898], ["C", 0.3333, 0.1667, 0.3898], ["C", 0.5, 0.5, 0.3898], ["C", 0.6667, 0.8333, 0.3898], ["C", 0.5, 1.0, 0.3898], ["C", 0.6667, 0.3333, 0.3898], ["C", 0.8333, 0.6667, 0.3898], ["C", 0.8333, 0.1667, 0.3898], ["Si", 1.0, 0.5, 0.3514], ["Si", 0.1667, 0.8333, 0.3514], ["Si", 0.0, 0.0, 0.3514], ["Si", 0.1667, 0.3333, 0.3514], ["Si", 0.3333, 0.6667, 0.3514], ["Si", 0.3333, 0.1667, 0.3514], ["Si", 0.5, 0.5, 0.3514], ["Si", 0.6667, 0.8333, 0.3514], ["Si", 0.5, 1.0, 0.3514], ["Si", 0.6667, 0.3333, 0.3514], ["Si", 0.8333, 0.6667, 0.3514], ["Si", 0.8333, 0.1667, 0.3514], ["C", 0.1667, 0.6667, 0.3386], ["C", 0.3333, 0.0, 0.3386], ["C", 0.1667, 0.1667, 0.3386], ["C", 0.3333, 0.5, 0.3386], ["C", 0.5, 0.8333, 0.3386], ["C", 0.5, 0.3333, 0.3386], ["C", 0.6667, 0.6667, 0.3386], ["C", 0.8333, 0.0, 0.3386], ["C", 0.6667, 0.1667, 0.3386], ["C", 0.8333, 0.5, 0.3386], ["C", 0.0, 0.8333, 0.3386], ["C", 0.0, 0.3333, 0.3386], ["H", 0.1667, 0.6667, 0.3169], ["H", 0.3333, 0.0, 0.3169], ["H", 0.1667, 0.1667, 0.3169], ["H", 0.3333, 0.5, 0.3169], ["H", 0.5, 0.8333, 0.3169], ["H", 0.5, 0.3333, 0.3169], ["H", 0.6667, 0.6667, 0.3169], ["H", 0.8333, 0.0, 0.3169], ["H", 0.6667, 0.1667, 0.3169], ["H", 0.8333, 0.5, 0.3169], ["H", 0.0, 0.8333, 0.3169], ["H", 0.0, 0.3333, 0.3169], ["Si", 0.0034, 0.5018, 0.9985], ["Si", 0.1673, 0.8304, 0.0024], ["Si", 0.9998, 0.9946, 0.9979], ["Si", 0.1671, 0.3357, 0.9967], ["Si", 0.3385, 0.6735, 0.9983], ["Si", 0.3308, 0.1656, 0.0086], ["Si", 0.4965, 0.4999, 0.9972], ["Si", 0.6673, 0.8377, 0.9972], ["Si", 0.5007, 0.0118, 0.9993], ["Si", 0.6658, 0.3348, 0.9989], ["Si", 0.832, 0.6653, 0.0077], ["Si", 0.8339, 0.1674, 0.9974], ["C", 0.1685, 0.6658, 0.0131], ["C", 0.3312, 0.9993, 0.0146], ["C", 0.1632, 0.166, 0.0119], ["C", 0.3337, 0.5018, 0.0113], ["C", 0.5032, 0.8413, 0.0118], ["C", 0.4986, 0.3344, 0.0126], ["C", 0.6643, 0.6667, 0.0116], ["C", 0.836, 0.0002, 0.0112], ["C", 0.6698, 0.1717, 0.0125], ["C", 0.8339, 0.4993, 0.0128], ["C", 0.9998, 0.8323, 0.0137], ["C", 0.0011, 0.3337, 0.0115], ["Si", 0.1674, 0.6655, 0.0509], ["Si", 0.3337, 0.9991, 0.0525], ["Si", 0.1647, 0.1672, 0.0513], ["Si", 0.3328, 0.5004, 0.0499], ["Si", 0.5012, 0.8353, 0.0501], ["Si", 0.5003, 0.3342, 0.0515], ["Si", 0.665, 0.6671, 0.0511], ["Si", 0.8333, 0.0004, 0.0499], ["Si", 0.6679, 0.1672, 0.0504], ["Si", 0.8339, 0.4987, 0.0515], ["Si", 0.9999, 0.8337, 0.0521], ["Si", 0.0006, 0.3336, 0.0499], ["C", 0.1667, 0.5, 0.0637], ["C", 0.3333, 0.8333, 0.0637], ["C", 0.1667, 1.0, 0.0637], ["C", 0.3333, 0.3333, 0.0637], ["C", 0.5, 0.6667, 0.0637], ["C", 0.5, 0.1667, 0.0637], ["C", 0.6667, 0.5, 0.0637], ["C", 0.8333, 0.8333, 0.0637], ["C", 0.6667, 1.0, 0.0637], ["C", 0.8333, 0.3333, 0.0637], ["C", 0.0, 0.6667, 0.0637], ["C", 0.0, 0.1667, 0.0637], ["Si", 0.1667, 0.5, 0.1021], ["Si", 0.3333, 0.8333, 0.1021], ["Si", 0.1667, 1.0, 0.1021], ["Si", 0.3333, 0.3333, 0.1021], ["Si", 0.5, 0.6667, 0.1021], ["Si", 0.5, 0.1667, 0.1021], ["Si", 0.6667, 0.5, 0.1021], ["Si", 0.8333, 0.8333, 0.1021], ["Si", 0.6667, 1.0, 0.1021], ["Si", 0.8333, 0.3333, 0.1021], ["Si", 0.0, 0.6667, 0.1021], ["Si", 0.0, 0.1667, 0.1021], ["C", 0.1667, 0.6667, 0.1149], ["C", 0.3333, 0.0, 0.1149], ["C", 0.1667, 0.1667, 0.1149], ["C", 0.3333, 0.5, 0.1149], ["C", 0.5, 0.8333, 0.1149], ["C", 0.5, 0.3333, 0.1149], ["C", 0.6667, 0.6667, 0.1149], ["C", 0.8333, 0.0, 0.1149], ["C", 0.6667, 0.1667, 0.1149], ["C", 0.8333, 0.5, 0.1149], ["C", 0.0, 0.8333, 0.1149], ["C", 0.0, 0.3333, 0.1149], ["Si", 0.1667, 0.6667, 0.1532], ["Si", 0.3333, 0.0, 0.1532], ["Si", 0.1667, 0.1667, 0.1532], ["Si", 0.3333, 0.5, 0.1532], ["Si", 0.5, 0.8333, 0.1532], ["Si", 0.5, 0.3333, 0.1532], ["Si", 0.6667, 0.6667, 0.1532], ["Si", 0.8333, 0.0, 0.1532], ["Si", 0.6667, 0.1667, 0.1532], ["Si", 0.8333, 0.5, 0.1532], ["Si", 0.0, 0.8333, 0.1532], ["Si", 0.0, 0.3333, 0.1532], ["C", 1.0, 0.5, 0.1658], ["C", 0.1667, 0.8333, 0.1658], ["C", 0.0, 0.0, 0.1658], ["C", 0.1667, 0.3333, 0.1658], ["C", 0.3333, 0.6667, 0.1658], ["C", 0.3333, 0.1667, 0.1658], ["C", 0.5, 0.5, 0.1658], ["C", 0.6667, 0.8333, 0.1658], ["C", 0.5, 1.0, 0.1658], ["C", 0.6667, 0.3333, 0.1658], ["C", 0.8333, 0.6667, 0.1658], ["C", 0.8333, 0.1667, 0.1658], ["Si", 1.0, 0.5, 0.2042], ["Si", 0.1667, 0.8333, 0.2042], ["Si", 0.0, 0.0, 0.2042], ["Si", 0.1667, 0.3333, 0.2042], ["Si", 0.3333, 0.6667, 0.2042], ["Si", 0.3333, 0.1667, 0.2042], ["Si", 0.5, 0.5, 0.2042], ["Si", 0.6667, 0.8333, 0.2042], ["Si", 0.5, 1.0, 0.2042], ["Si", 0.6667, 0.3333, 0.2042], ["Si", 0.8333, 0.6667, 0.2042], ["Si", 0.8333, 0.1667, 0.2042], ["C", 0.1667, 0.6667, 0.217], ["C", 0.3333, 0.0, 0.217], ["C", 0.1667, 0.1667, 0.217], ["C", 0.3333, 0.5, 0.217], ["C", 0.5, 0.8333, 0.217], ["C", 0.5, 0.3333, 0.217], ["C", 0.6667, 0.6667, 0.217], ["C", 0.8333, 0.0, 0.217], ["C", 0.6667, 0.1667, 0.217], ["C", 0.8333, 0.5, 0.217], ["C", 0.0, 0.8333, 0.217], ["C", 0.0, 0.3333, 0.217], ["H", 0.1667, 0.6667, 0.2387], ["H", 0.3333, 0.0, 0.2387], ["H", 0.1667, 0.1667, 0.2387], ["H", 0.3333, 0.5, 0.2387], ["H", 0.5, 0.8333, 0.2387], ["H", 0.5, 0.3333, 0.2387], ["H", 0.6667, 0.6667, 0.2387], ["H", 0.8333, 0.0, 0.2387], ["H", 0.6667, 0.1667, 0.2387], ["H", 0.8333, 0.5, 0.2387], ["H", 0.0, 0.8333, 0.2387], ["H", 0.0, 0.3333, 0.2387], ["O", 0.7343, 0.7986, 0.7754], ["O", 0.0995, 0.0526, 0.7966], ["O", 0.7247, 0.3968, 0.6991], ["Sr", 0.4685, 0.7367, 0.6784], ["O", 0.6963, 0.2468, 0.8464], ["O", 0.8141, 0.6506, 0.5906], ["O", 0.9559, 0.2362, 0.6924], ["O", 0.171, 0.8383, 0.9701], ["O", 0.1648, 0.5792, 0.6994], ["O", 0.9446, 0.2816, 0.7988], ["Ta", 0.5813, 0.6037, 0.7736], ["Sr", 0.9595, 0.9983, 0.6834], ["O", 0.9645, 0.6224, 0.6344], ["O", 0.9143, 0.9797, 0.7355], ["Sr", 0.6885, 0.1474, 0.6819], ["O", 0.9987, 0.3387, 0.9062], ["Sr", 0.4187, 0.7333, 0.8238], ["Sr", 0.1938, 0.6399, 0.6166], ["O", 0.3346, 0.1774, 0.5921], ["Ta", 0.7111, 0.8902, 0.7354], ["O", 0.1249, 0.4422, 0.6497], ["O", 0.3367, 0.4373, 0.6791], ["Sr", 0.8056, 0.6876, 0.8391], ["O", 0.5893, 0.2192, 0.906], ["Ta", 0.6604, 0.6298, 0.6202], ["Sr", 0.2754, 0.6217, 0.7455], ["O", 0.8967, 0.6639, 0.7281], ["O", 0.1816, 0.0471, 0.9191], ["O", 0.6286, 0.5261, 0.8026], ["Sr", 0.4299, 0.26, 0.9414], ["O", 0.9987, 0.5066, 0.9662], ["O", 0.522, 0.9526, 0.6512], ["Sr", 0.9615, 0.242, 0.7495], ["O", 0.5213, 0.9661, 0.8679], ["O", 0.1663, 0.3239, 0.9642], ["Sr", 0.3179, 0.3592, 0.6278], ["O", 0.5144, 0.1864, 0.7991], ["O", 0.6976, 0.8978, 0.907], ["O", 0.6731, 0.339, 0.5887], ["Sr", 0.5026, 0.894, 0.9377], ["O", 0.1658, 0.8232, 0.5904], ["Sr", 0.9849, 0.1281, 0.9316], ["O", 0.6001, 0.9849, 0.8119], ["Ta", 0.5851, 0.3346, 0.8782], ["O", 0.1253, 0.8725, 0.6825], ["Ta", 0.5308, 0.0913, 0.8301], ["Ta", 0.7563, 0.475, 0.7328], ["Sr", 0.3825, 0.3171, 0.7133], ["O", 0.4349, 0.1413, 0.6839], ["O", 0.3826, 0.6925, 0.5878], ["Ta", 0.1327, 0.7546, 0.8185], ["O", 0.7626, 0.4943, 0.869], ["O", 0.6628, 0.8287, 0.9649], ["Sr", 0.8709, 0.0446, 0.8084], ["O", 0.7946, 0.1302, 0.5882], ["O", 0.829, 0.3825, 0.7528], ["Sr", 0.0319, 0.8747, 0.7627], ["O", 0.7004, 0.9118, 0.6981], ["O", 0.2437, 0.7822, 0.7833], ["O", 0.5401, 0.6938, 0.7372], ["O", 0.6587, 0.3519, 0.9671], ["O", 0.7908, 0.3041, 0.6383], ["Sr", 0.9757, 0.2144, 0.6211], ["Sr", 0.2638, 0.9609, 0.877], ["Sr", 0.1761, 0.5289, 0.9343], ["O", 0.5063, 0.6378, 0.6359], ["Ta", 0.1461, 0.4033, 0.6868], ["O", 0.1955, 0.3745, 0.7271], ["O", 0.1153, 0.1354, 0.6486], ["O", 0.3873, 0.8706, 0.7158], ["O", 0.2705, 0.0471, 0.7327], ["O", 0.9776, 0.0074, 0.5891], ["Sr", 0.811, 0.3354, 0.9348], ["O", 0.8286, 0.1633, 0.9648], ["Sr", 0.8022, 0.3942, 0.8013], ["O", 0.9741, 0.4805, 0.5894], ["Sr", 0.6028, 0.8954, 0.611], ["O", 0.5226, 0.5213, 0.5895], ["O", 0.6385, 0.7778, 0.8502], ["Sr", 0.4497, 0.9994, 0.7648], ["O", 0.43, 0.2045, 0.8535], ["Ta", 0.1029, 0.8644, 0.9364], ["O", 0.4925, 0.0042, 0.5882], ["O", 0.4825, 0.0425, 0.968], ["Sr", 0.4955, 0.1469, 0.6233], ["Sr", 0.6662, 0.6637, 0.9302], ["O", 0.5005, 0.4934, 0.9649], ["O", 0.1695, 0.3568, 0.5901], ["Sr", 0.9713, 0.6092, 0.6811], ["Ta", 0.683, 0.9399, 0.8712], ["O", 0.6599, 0.4698, 0.6358], ["O", 0.9511, 0.6682, 0.8006], ["O", 0.017, 0.978, 0.9659], ["O", 0.1505, 0.6081, 0.8348], ["Ta", 0.8244, 0.4557, 0.616], ["O", 0.6845, 0.0338, 0.7495], ["O", 0.7962, 0.8059, 0.6361], ["O", 0.5799, 0.4577, 0.7476], ["O", 0.8592, 0.0845, 0.8585], ["Sr", 0.3173, 0.2375, 0.8103], ["Sr", 0.0557, 0.9089, 0.622], ["O", 0.3301, 0.9271, 0.8302], ["O", 0.5097, 0.4236, 0.9001], ["O", 0.3453, 0.6868, 0.966], ["O", 0.2152, 0.8022, 0.917], ["Ta", 0.3023, 0.9722, 0.7009], ["Sr", 0.956, 0.3542, 0.8597], ["O", 0.0615, 0.8187, 0.8476], ["O", 0.4055, 0.5735, 0.7864], ["O", 0.9149, 0.7369, 0.9276]]}, "structure_after_r2scan": {"lattice_angstrom": [[9.228, 5.328, 0.0], [-9.228, 5.328, 0.0], [0.0, 0.0, 49.322]], "sites_fractional": [["Si", 0.9962, 0.4944, 0.5553], ["Si", 0.1699, 0.8303, 0.5575], ["Si", 0.999, 0.0021, 0.5565], ["Si", 0.167, 0.3364, 0.5572], ["Si", 0.3438, 0.6692, 0.5557], ["Si", 0.3315, 0.1668, 0.5584], ["Si", 0.5011, 0.5008, 0.5563], ["Si", 0.6684, 0.8355, 0.5464], ["Si", 0.4979, 0.0046, 0.5554], ["Si", 0.6657, 0.333, 0.5555], ["Si", 0.8348, 0.6668, 0.5566], ["Si", 0.8245, 0.1608, 0.5563], ["C", 0.1685, 0.6625, 0.5441], ["C", 0.3303, 0.0001, 0.5434], ["C", 0.1668, 0.1686, 0.5441], ["C", 0.3359, 0.5, 0.5431], ["C", 0.5025, 0.8385, 0.5416], ["C", 0.4993, 0.3337, 0.5439], ["C", 0.6683, 0.6667, 0.5429], ["C", 0.8346, 0.0014, 0.5415], ["C", 0.6648, 0.1683, 0.5423], ["C", 0.8329, 0.501, 0.5431], ["C", 0.0011, 0.8331, 0.5444], ["C", 0.9964, 0.3289, 0.5436], ["Si", 0.1668, 0.6653, 0.5053], ["Si", 0.3324, 0.0007, 0.5053], ["Si", 0.1674, 0.167, 0.5056], ["Si", 0.333, 0.4988, 0.505], ["Si", 0.4996, 0.8346, 0.5034], ["Si", 0.4987, 0.3323, 0.5053], ["Si", 0.6671, 0.6657, 0.5037], ["Si", 0.8345, 0.0013, 0.5035], ["Si", 0.6662, 0.1675, 0.5046], ["Si", 0.8337, 0.5003, 0.5048], ["Si", 0.001, 0.8333, 0.5056], ["Si", 0.9992, 0.3324, 0.5052], ["C", 0.1667, 0.5, 0.4919], ["C", 0.3333, 0.8333, 0.4919], ["C", 0.1667, 1.0, 0.4919], ["C", 0.3333, 0.3333, 0.4919], ["C", 0.5, 0.6667, 0.4919], ["C", 0.5, 0.1667, 0.4919], ["C", 0.6667, 0.5, 0.4919], ["C", 0.8333, 0.8333, 0.4919], ["C", 0.6667, 1.0, 0.4919], ["C", 0.8333, 0.3333, 0.4919], ["C", 0.0, 0.6667, 0.4919], ["C", 0.0, 0.1667, 0.4919], ["Si", 0.1667, 0.5, 0.4535], ["Si", 0.3333, 0.8333, 0.4535], ["Si", 0.1667, 1.0, 0.4535], ["Si", 0.3333, 0.3333, 0.4535], ["Si", 0.5, 0.6667, 0.4535], ["Si", 0.5, 0.1667, 0.4535], ["Si", 0.6667, 0.5, 0.4535], ["Si", 0.8333, 0.8333, 0.4535], ["Si", 0.6667, 1.0, 0.4535], ["Si", 0.8333, 0.3333, 0.4535], ["Si", 0.0, 0.6667, 0.4535], ["Si", 0.0, 0.1667, 0.4535], ["C", 0.1667, 0.6667, 0.4407], ["C", 0.3333, 0.0, 0.4407], ["C", 0.1667, 0.1667, 0.4407], ["C", 0.3333, 0.5, 0.4407], ["C", 0.5, 0.8333, 0.4407], ["C", 0.5, 0.3333, 0.4407], ["C", 0.6667, 0.6667, 0.4407], ["C", 0.8333, 0.0, 0.4407], ["C", 0.6667, 0.1667, 0.4407], ["C", 0.8333, 0.5, 0.4407], ["C", 0.0, 0.8333, 0.4407], ["C", 0.0, 0.3333, 0.4407], ["Si", 0.1667, 0.6667, 0.4025], ["Si", 0.3333, 0.0, 0.4025], ["Si", 0.1667, 0.1667, 0.4025], ["Si", 0.3333, 0.5, 0.4025], ["Si", 0.5, 0.8333, 0.4025], ["Si", 0.5, 0.3333, 0.4025], ["Si", 0.6667, 0.6667, 0.4025], ["Si", 0.8333, 0.0, 0.4025], ["Si", 0.6667, 0.1667, 0.4025], ["Si", 0.8333, 0.5, 0.4025], ["Si", 0.0, 0.8333, 0.4025], ["Si", 0.0, 0.3333, 0.4025], ["C", 1.0, 0.5, 0.3898], ["C", 0.1667, 0.8333, 0.3898], ["C", 0.0, 0.0, 0.3898], ["C", 0.1667, 0.3333, 0.3898], ["C", 0.3333, 0.6667, 0.3898], ["C", 0.3333, 0.1667, 0.3898], ["C", 0.5, 0.5, 0.3898], ["C", 0.6667, 0.8333, 0.3898], ["C", 0.5, 1.0, 0.3898], ["C", 0.6667, 0.3333, 0.3898], ["C", 0.8333, 0.6667, 0.3898], ["C", 0.8333, 0.1667, 0.3898], ["Si", 1.0, 0.5, 0.3514], ["Si", 0.1667, 0.8333, 0.3514], ["Si", 0.0, 0.0, 0.3514], ["Si", 0.1667, 0.3333, 0.3514], ["Si", 0.3333, 0.6667, 0.3514], ["Si", 0.3333, 0.1667, 0.3514], ["Si", 0.5, 0.5, 0.3514], ["Si", 0.6667, 0.8333, 0.3514], ["Si", 0.5, 1.0, 0.3514], ["Si", 0.6667, 0.3333, 0.3514], ["Si", 0.8333, 0.6667, 0.3514], ["Si", 0.8333, 0.1667, 0.3514], ["C", 0.1667, 0.6667, 0.3386], ["C", 0.3333, 0.0, 0.3386], ["C", 0.1667, 0.1667, 0.3386], ["C", 0.3333, 0.5, 0.3386], ["C", 0.5, 0.8333, 0.3386], ["C", 0.5, 0.3333, 0.3386], ["C", 0.6667, 0.6667, 0.3386], ["C", 0.8333, 0.0, 0.3386], ["C", 0.6667, 0.1667, 0.3386], ["C", 0.8333, 0.5, 0.3386], ["C", 0.0, 0.8333, 0.3386], ["C", 0.0, 0.3333, 0.3386], ["H", 0.1667, 0.6667, 0.3169], ["H", 0.3333, 0.0, 0.3169], ["H", 0.1667, 0.1667, 0.3169], ["H", 0.3333, 0.5, 0.3169], ["H", 0.5, 0.8333, 0.3169], ["H", 0.5, 0.3333, 0.3169], ["H", 0.6667, 0.6667, 0.3169], ["H", 0.8333, 0.0, 0.3169], ["H", 0.6667, 0.1667, 0.3169], ["H", 0.8333, 0.5, 0.3169], ["H", 0.0, 0.8333, 0.3169], ["H", 0.0, 0.3333, 0.3169], ["Si", 0.0034, 0.5015, 0.9986], ["Si", 0.1671, 0.8299, 0.0024], ["Si", 0.9978, 0.9917, 0.998], ["Si", 0.1643, 0.3328, 0.997], ["Si", 0.3382, 0.6728, 0.998], ["Si", 0.3299, 0.1639, 0.0089], ["Si", 0.492, 0.4942, 0.9976], ["Si", 0.6663, 0.8358, 0.9979], ["Si", 0.4988, 0.0109, 0.9996], ["Si", 0.6661, 0.3344, 0.9989], ["Si", 0.8314, 0.6641, 0.0073], ["Si", 0.8314, 0.1663, 0.9971], ["C", 0.1687, 0.6654, 0.0129], ["C", 0.3299, 0.9979, 0.0149], ["C", 0.1622, 0.164, 0.0118], ["C", 0.3315, 0.5002, 0.0113], ["C", 0.5021, 0.8402, 0.0117], ["C", 0.4983, 0.3324, 0.0128], ["C", 0.6625, 0.6638, 0.0114], ["C", 0.835, 0.9998, 0.0111], ["C", 0.6687, 0.1706, 0.0124], ["C", 0.8338, 0.4986, 0.0127], ["C", 0.9992, 0.8307, 0.0137], ["C", 0.999, 0.3323, 0.0114], ["Si", 0.1673, 0.6654, 0.0508], ["Si", 0.3334, 0.9988, 0.0526], ["Si", 0.1646, 0.1667, 0.0512], ["Si", 0.3323, 0.5001, 0.0498], ["Si", 0.501, 0.8354, 0.0501], ["Si", 0.5001, 0.3335, 0.0516], ["Si", 0.6648, 0.6664, 0.051], ["Si", 0.8334, 0.0004, 0.0498], ["Si", 0.6679, 0.1672, 0.0503], ["Si", 0.834, 0.4987, 0.0514], ["Si", 0.9997, 0.8331, 0.052], ["Si", 0.0002, 0.3334, 0.0498], ["C", 0.1667, 0.5, 0.0637], ["C", 0.3333, 0.8333, 0.0637], ["C", 0.1667, 1.0, 0.0637], ["C", 0.3333, 0.3333, 0.0637], ["C", 0.5, 0.6667, 0.0637], ["C", 0.5, 0.1667, 0.0637], ["C", 0.6667, 0.5, 0.0637], ["C", 0.8333, 0.8333, 0.0637], ["C", 0.6667, 1.0, 0.0637], ["C", 0.8333, 0.3333, 0.0637], ["C", 0.0, 0.6667, 0.0637], ["C", 0.0, 0.1667, 0.0637], ["Si", 0.1667, 0.5, 0.1021], ["Si", 0.3333, 0.8333, 0.1021], ["Si", 0.1667, 1.0, 0.1021], ["Si", 0.3333, 0.3333, 0.1021], ["Si", 0.5, 0.6667, 0.1021], ["Si", 0.5, 0.1667, 0.1021], ["Si", 0.6667, 0.5, 0.1021], ["Si", 0.8333, 0.8333, 0.1021], ["Si", 0.6667, 1.0, 0.1021], ["Si", 0.8333, 0.3333, 0.1021], ["Si", 0.0, 0.6667, 0.1021], ["Si", 0.0, 0.1667, 0.1021], ["C", 0.1667, 0.6667, 0.1149], ["C", 0.3333, 0.0, 0.1149], ["C", 0.1667, 0.1667, 0.1149], ["C", 0.3333, 0.5, 0.1149], ["C", 0.5, 0.8333, 0.1149], ["C", 0.5, 0.3333, 0.1149], ["C", 0.6667, 0.6667, 0.1149], ["C", 0.8333, 0.0, 0.1149], ["C", 0.6667, 0.1667, 0.1149], ["C", 0.8333, 0.5, 0.1149], ["C", 0.0, 0.8333, 0.1149], ["C", 0.0, 0.3333, 0.1149], ["Si", 0.1667, 0.6667, 0.1532], ["Si", 0.3333, 0.0, 0.1532], ["Si", 0.1667, 0.1667, 0.1532], ["Si", 0.3333, 0.5, 0.1532], ["Si", 0.5, 0.8333, 0.1532], ["Si", 0.5, 0.3333, 0.1532], ["Si", 0.6667, 0.6667, 0.1532], ["Si", 0.8333, 0.0, 0.1532], ["Si", 0.6667, 0.1667, 0.1532], ["Si", 0.8333, 0.5, 0.1532], ["Si", 0.0, 0.8333, 0.1532], ["Si", 0.0, 0.3333, 0.1532], ["C", 1.0, 0.5, 0.1658], ["C", 0.1667, 0.8333, 0.1658], ["C", 0.0, 0.0, 0.1658], ["C", 0.1667, 0.3333, 0.1658], ["C", 0.3333, 0.6667, 0.1658], ["C", 0.3333, 0.1667, 0.1658], ["C", 0.5, 0.5, 0.1658], ["C", 0.6667, 0.8333, 0.1658], ["C", 0.5, 1.0, 0.1658], ["C", 0.6667, 0.3333, 0.1658], ["C", 0.8333, 0.6667, 0.1658], ["C", 0.8333, 0.1667, 0.1658], ["Si", 1.0, 0.5, 0.2042], ["Si", 0.1667, 0.8333, 0.2042], ["Si", 0.0, 0.0, 0.2042], ["Si", 0.1667, 0.3333, 0.2042], ["Si", 0.3333, 0.6667, 0.2042], ["Si", 0.3333, 0.1667, 0.2042], ["Si", 0.5, 0.5, 0.2042], ["Si", 0.6667, 0.8333, 0.2042], ["Si", 0.5, 1.0, 0.2042], ["Si", 0.6667, 0.3333, 0.2042], ["Si", 0.8333, 0.6667, 0.2042], ["Si", 0.8333, 0.1667, 0.2042], ["C", 0.1667, 0.6667, 0.217], ["C", 0.3333, 0.0, 0.217], ["C", 0.1667, 0.1667, 0.217], ["C", 0.3333, 0.5, 0.217], ["C", 0.5, 0.8333, 0.217], ["C", 0.5, 0.3333, 0.217], ["C", 0.6667, 0.6667, 0.217], ["C", 0.8333, 0.0, 0.217], ["C", 0.6667, 0.1667, 0.217], ["C", 0.8333, 0.5, 0.217], ["C", 0.0, 0.8333, 0.217], ["C", 0.0, 0.3333, 0.217], ["H", 0.1667, 0.6667, 0.2387], ["H", 0.3333, 0.0, 0.2387], ["H", 0.1667, 0.1667, 0.2387], ["H", 0.3333, 0.5, 0.2387], ["H", 0.5, 0.8333, 0.2387], ["H", 0.5, 0.3333, 0.2387], ["H", 0.6667, 0.6667, 0.2387], ["H", 0.8333, 0.0, 0.2387], ["H", 0.6667, 0.1667, 0.2387], ["H", 0.8333, 0.5, 0.2387], ["H", 0.0, 0.8333, 0.2387], ["H", 0.0, 0.3333, 0.2387], ["O", 0.7614, 0.7476, 0.788], ["O", 0.1062, 0.0733, 0.7889], ["O", 0.7599, 0.403, 0.703], ["Sr", 0.4674, 0.7349, 0.6767], ["O", 0.6778, 0.1941, 0.8487], ["O", 0.8165, 0.6522, 0.5905], ["O", 0.977, 0.2157, 0.6898], ["O", 0.1766, 0.8422, 0.97], ["O", 0.1928, 0.5677, 0.6968], ["O", 0.9456, 0.2336, 0.8057], ["Ta", 0.5901, 0.5949, 0.7759], ["Sr", 0.9779, 0.9861, 0.6801], ["O", 0.9699, 0.6156, 0.635], ["O", 0.9254, 0.9393, 0.7324], ["Sr", 0.7093, 0.1513, 0.6814], ["O", 0.0001, 0.3293, 0.9066], ["Sr", 0.4204, 0.674, 0.8287], ["Sr", 0.1952, 0.6223, 0.6154], ["O", 0.3365, 0.1733, 0.5913], ["Ta", 0.73, 0.8765, 0.7314], ["O", 0.1455, 0.4282, 0.6494], ["O", 0.3463, 0.3969, 0.6788], ["Sr", 0.7727, 0.611, 0.838], ["O", 0.5866, 0.173, 0.9092], ["Ta", 0.6629, 0.6259, 0.6201], ["Sr", 0.2294, 0.5892, 0.7447], ["O", 0.9699, 0.6451, 0.7328], ["O", 0.1554, 0.0141, 0.9168], ["O", 0.5303, 0.4729, 0.8068], ["Sr", 0.4273, 0.2347, 0.943], ["O", 0.0029, 0.5083, 0.9662], ["O", 0.525, 0.9499, 0.6512], ["Sr", 0.0116, 0.1978, 0.7578], ["O", 0.5186, 0.9175, 0.8708], ["O", 0.1593, 0.3172, 0.9644], ["Sr", 0.323, 0.3499, 0.6261], ["O", 0.4989, 0.1179, 0.8011], ["O", 0.7063, 0.8758, 0.9102], ["O", 0.675, 0.3381, 0.589], ["Sr", 0.5188, 0.9047, 0.9383], ["O", 0.1716, 0.8151, 0.5899], ["Sr", 0.977, 0.1189, 0.9322], ["O", 0.5964, 0.9331, 0.8158], ["Ta", 0.5775, 0.2765, 0.88], ["O", 0.1509, 0.8708, 0.6862], ["Ta", 0.5118, 0.0281, 0.8341], ["Ta", 0.8084, 0.4666, 0.7378], ["Sr", 0.4273, 0.325, 0.716], ["O", 0.4643, 0.1368, 0.6904], ["O", 0.3872, 0.6924, 0.5873], ["Ta", 0.109, 0.6853, 0.8187], ["O", 0.7575, 0.4405, 0.873], ["O", 0.663, 0.8251, 0.9655], ["Sr", 0.8769, 0.9958, 0.8136], ["O", 0.7979, 0.13, 0.5881], ["O", 0.8761, 0.3542, 0.7527], ["Sr", 0.0621, 0.869, 0.7627], ["O", 0.7071, 0.9145, 0.6961], ["O", 0.1988, 0.7449, 0.7835], ["O", 0.6036, 0.6733, 0.7365], ["O", 0.6615, 0.3536, 0.9668], ["O", 0.7989, 0.2993, 0.6384], ["Sr", 0.9806, 0.2003, 0.6203], ["Sr", 0.2199, 0.9109, 0.8757], ["Sr", 0.1804, 0.5207, 0.935], ["O", 0.5066, 0.6305, 0.6358], ["Ta", 0.1656, 0.3823, 0.6863], ["O", 0.2135, 0.3636, 0.7279], ["O", 0.126, 0.1175, 0.6452], ["O", 0.3967, 0.8491, 0.72], ["O", 0.2907, 0.038, 0.7373], ["O", 0.9773, 0.0039, 0.5885], ["Sr", 0.8208, 0.351, 0.934], ["O", 0.8223, 0.1623, 0.9643], ["Sr", 0.7759, 0.295, 0.7984], ["O", 0.9732, 0.4774, 0.5891], ["Sr", 0.6058, 0.8938, 0.6103], ["O", 0.5266, 0.5212, 0.5893], ["O", 0.6486, 0.7381, 0.8549], ["Sr", 0.4614, 0.9241, 0.7701], ["O", 0.4152, 0.142, 0.8554], ["Ta", 0.0871, 0.8417, 0.937], ["O", 0.4955, 0.0018, 0.5878], ["O", 0.4785, 0.0422, 0.9684], ["Sr", 0.4928, 0.1383, 0.6227], ["Sr", 0.6602, 0.6481, 0.9347], ["O", 0.4862, 0.4759, 0.9652], ["O", 0.1708, 0.356, 0.5899], ["Sr", 0.998, 0.6043, 0.682], ["Ta", 0.6883, 0.9042, 0.874], ["O", 0.6646, 0.4674, 0.6359], ["O", 0.9183, 0.5532, 0.8071], ["O", 0.0097, 0.968, 0.9659], ["O", 0.1562, 0.5631, 0.8374], ["Ta", 0.8273, 0.4501, 0.6164], ["O", 0.7113, 0.0013, 0.7547], ["O", 0.798, 0.8027, 0.6361], ["O", 0.6362, 0.4536, 0.755], ["O", 0.8637, 0.0525, 0.8622], ["Sr", 0.332, 0.2063, 0.8098], ["Sr", 0.0531, 0.8935, 0.6191], ["O", 0.3171, 0.8583, 0.8331], ["O", 0.493, 0.3662, 0.8987], ["O", 0.3496, 0.688, 0.9656], ["O", 0.1912, 0.774, 0.9168], ["Ta", 0.3243, 0.9655, 0.7057], ["Sr", 0.9497, 0.3239, 0.8594], ["O", 0.0374, 0.7847, 0.8403], ["O", 0.4368, 0.638, 0.7796], ["O", 0.8996, 0.7011, 0.9307]]}, "definitions": "The barrier for holes is the channel's valence edge less the insulator's, and that for electrons is the insulator's conduction edge less the channel's. By our own rule, the glass's valence edge passes over one filled level for every 20 anions, which in oxides usually puts it 0.2 to 0.7 eV under the highest, and with nitrogen can put it further. Its conduction edge passes over up to as many empty levels that are spread over fewer than ten atoms.", "run_times": ["r²SCAN and HSE06 on the channel's crystal (8 atoms): 8 s on 16 vCPUs (Intel Xeon).", "melt, quench and vibrations of the glass with PET-MAD, 6 runs (98 atoms): 1,728 to 2,597 s each on 4 vCPUs (AMD EPYC).", "r²SCAN relaxation of the glass in the DFT code, 6 runs (98 atoms): 330 to 1,029 s each on 16 vCPUs (AMD EPYC, Intel Xeon).", "levels of the glass in the DFT code, once with HSE06 and twice with dielectric-dependent PBE0, 6 runs (98 atoms): 235 to 674 s each on 16 vCPUs (AMD EPYC, Intel Xeon).", "melt and quench of the insulator on the channel with PET-MAD, 10 runs (278 atoms): 995 to 1,863 s each on 16 vCPUs (AMD EPYC).", "r²SCAN relaxation of the stack in the DFT code, 10 runs (374 atoms): 281 to 1,014 s each on 16 vCPUs (AMD EPYC, Intel Xeon)."]}